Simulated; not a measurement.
{"formula": "Cs6PbI8", "space_group": "R-3", "property": "relaxed structure and formation energy", "method": {"name": "r²SCAN+rVV10", "program": "dft"}, "notes": ["A learned potential took the relaxation's first steps, and DFT finished it. No distortion of lower symmetry was looked for, except any that an order of spins or orbitals brings, so the crystal may be unstable against one.", "The values with spin–orbit coupling rest on a further run, with no atom moved. All the others leave it out. In our tests on four compounds of Pb, formation energies lay 0.12 eV per atom below measured enthalpies on average without the coupling, and 0.03 below with it.", "The hull is built from a list of measured and predicted phases of these elements, in the same method. Most of those were relaxed by a learned potential and then loosely by DFT, which in a few left the potential's cell as it was.", "Without spin–orbit coupling, which lowers free atoms of Tl, Pb, Bi and Po, the cohesive energy is too high.", "A label such as I1 counts that element's sites, in the structure's order.", "The formation energy is relative to bcc Cs, fcc Pb and solid I₂.", "Our list of phases has no other structure of this formula, so none was compared.", "Without spin–orbit coupling, the gap in r²SCAN+rVV10 of a halide of Tl or Pb is typically about 10% too narrow.", "With spin–orbit coupling a gap in r²SCAN+rVV10 is usually too narrow, so it needn't be nearer the real one than the gap without."], "structure": {"cell": {"a": 11.043, "c": 22.083}, "sites": [["Cs", "18f", 0.0164, 0.4059, 0.9201], ["Pb", "3a", 0, 0, 0], ["I", "6c", 0, 0, 0.3443], ["I", "18f", 0.0078, 0.2467, 0.0832]], "relaxed_in": "r²SCAN+rVV10", "before_relaxation": {"source": "a calculated one from the Alexandria database", "space_group": "R-3", "cell": {"a": 11.301, "c": 22.655}, "sites": [["Cs", "18f", 0.02, 0.4047, 0.9203], ["Pb", "3a", 0, 0, 0], ["I", "6c", 0, 0, 0.3447], ["I", "18f", 0.0108, 0.2449, 0.0826]]}}, "values": {"formation_energy_eV_per_atom": -1.565, "energy_above_hull_meV_per_atom": 35, "cohesive_energy_eV_per_atom": 2.86, "band_gap_eV": 3.94, "gap_is_direct": false, "least_direct_gap_eV": 3.97, "density_g_per_cm3": 4.31, "volume_Å3_per_atom": 51.82, "magnetic_order": "none", "formation_energy_with_spin_orbit_eV_per_atom": -1.537, "band_gap_with_spin_orbit_eV": 2.96, "least_direct_gap_with_spin_orbit_eV": 2.98, "dimensions_of_bonding": 3, "is_polar": false, "nearest_neighbours_Å": {"Pb–I": 3.25, "Cs–I": 3.81}, "neighbours": {"Cs": "7 I at 3.81 to 3.99 Å", "Pb": "6 I at 3.25 Å [PbI₆ octahedron]", "I1": "6 Cs (3 at 3.81 and 3 at 3.84 Å)", "I2": "1 Pb at 3.25 Å and 5 Cs at 3.82 to 3.99 Å"}, "lowest_mixture_of_other_formulas": [{"formula": "CsI", "space_group": "Pm-3m", "share_of_atoms": 0.667, "formation_energy_eV_per_atom": -1.802, "structure_is_from": "the Materials Project"}, {"formula": "CsPbI3", "space_group": "Pnma", "share_of_atoms": 0.333, "formation_energy_eV_per_atom": -1.196, "structure_is_from": "the Materials Project"}], "energy_above_that_mixture_meV_per_atom": 35}, "notes_on_the_results": {"notes": ["The relaxed crystal is itself among the listed phases, one from Alexandria.", "No moments survive from a start with parallel spins.", "The band gap is indirect, from a point near k = (0.17, 0, 0.47) to the zone-boundary point k = (0.5, 0, 0.5). At their nearest, the two edges' k-points lie 0.22 Å⁻¹ apart. The least direct gap lies at a point near k = (0.21, 0.16, 0.35). Here k is in the reciprocal axes of the conventional cell."], "on_the_method": {"known_error": "On compounds with a large volume per atom in our tests, it missed measured formation enthalpies by 0.06 eV per atom and volumes by 1.7% on average. Its competing phases and elements may have used any of our builds. Put on one zero, their energies agreed within 0.13 meV per atom in nine of ten, but about one magnetic run in fifty ended in another state."}}, "run_times": {"relaxation_and_ground_state": ["The learned potential PET-MAD, first guess at the structure, which DFT may not use (15 atoms): 24 s on 4 vCPUs (AMD EPYC).", "r²SCAN+rVV10 single point, 2 runs (15 atoms): 18 s (9 k-points) and 45 s (16 k-points, spin-polarised) on 4 vCPUs (Intel Xeon).", "r²SCAN+rVV10 relaxation, 2 runs (15 atoms): 13 s (4×4×4 k-mesh, 2 steps) and 15 s (16 k-points, 5 steps) on 16 vCPUs (Intel Xeon).", "r²SCAN+rVV10 single point with band energies, 4 runs (15 atoms, 16 k-points): from 9 s (bands at 29 k-points) to 27 s (bands at 61 k-points) on 16 vCPUs, summing to 65 s.", "r²SCAN+rVV10+SOC single point with band energies, 2 runs (15 atoms, 9 k-points): 20 s (with a search for the band edges over many further k-points) and 26 s (bands at 11 k-points) on 16 vCPUs (Intel Xeon).", "Together these used 43 vCPU-minutes."]}}